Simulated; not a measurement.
{"formula": "Sc4Bi2N", "space_group": "I4/mmm", "property": "orbital make-up of the electronic states", "method": {"name": "r²SCAN, with Löwdin's projections of the states", "program": "our DFT code", "known_error": "In our tests on 61 crystals, our DFT code and VASP agreed within 0.05 eV on a centre and 1 point on a share nine times in ten, but another choice of orbitals often changes a share by 10 to 60% of itself, and typically moves a centre by 0.1 eV, or by 0.3 for an early metal's d and 0.7 for a metal's p."}, "notes": ["Our DFT code projects the states on free atoms' orbitals, made orthogonal by Löwdin's method, and our own script averages over energy, so counts and shares are approximate.", "A shell's centre is the mean energy of the middle 80% of its filled states, over all its element's atoms, and its marks are the means around their 10% and 90% points. Its count includes its share of the bonds, so a formally empty shell has one too.", "What a shell has below the lowest energy that is counted, as in the 2s bands of N, O and F, is left out, so its count can be short.", "Energies are from the Fermi level, and states are counted down to −12 eV, or −17 for Bi 6s. A shell may have gaps between its marks, so its centre is a mean and needn't be a level. Weight in a distant band can pull a mark far out, and the centre too.", "Densities of states are of both spins, and are converged to about 5%, except beside narrow peaks and in dips. Those at the Fermi level are averaged over about 0.1 eV, so beside a steep edge they take in its tail.", "The rest of the states lies in shells that aren't named, such as most elements' outer s, or in no orbital, as between the atoms. Most metals' empty p shells aren't projected on, so their neighbours' counts and shares take in part of that weight.", "The d shell of Sc is wide enough to take in part of the neighbours' states, so its weight in the filled states and at the Fermi level can be too high.", "These states are calculated without spin–orbit coupling, which would split Bi 6p."], "caution": "The crystal's structure or ground state is in some doubt; see the notes after the results.", "structure": {"cell": {"a": 4.415, "c": 15.186}, "sites": [["Sc", "4c", 0, 0.5, 0], ["Sc", "4e", 0, 0, 0.1503], ["Bi", "4e", 0, 0, 0.3519], ["N", "2a", 0, 0, 0]], "relaxed_in": "r²SCAN", "starting_structure": "a calculated one from the Alexandria database"}, "values": {"filled_shells": {"Sc 3d": {"electrons_per_atom": 1.8, "centre_eV": -2.46, "lower_mark_eV": -5.7, "upper_mark_eV": -0.2}, "Bi 6s": {"electrons_per_atom": 1.7, "centre_eV": -11.9, "lower_mark_eV": -12.3, "upper_mark_eV": -10.8}, "Bi 6p": {"electrons_per_atom": 4.0, "centre_eV": -3.44, "lower_mark_eV": -5.1, "upper_mark_eV": -2.4}, "N 2p": {"electrons_per_atom": 4.2, "centre_eV": -4.79, "lower_mark_eV": -5.8, "upper_mark_eV": -3.6}}, "states_at_the_fermi_level_per_eV_per_atom": 0.63, "mean_states_per_eV_per_atom_in_ranges_from_the_fermi_level": {"−1.5 to 0 eV": 0.29, "−0.3 to 0 eV": 0.52, "0 to 0.3 eV": 0.89, "0 to 1.5 eV": 1.06}, "shares_at_the_fermi_level_percent": {"Sc 3d": 87, "Bi 6p": 5, "N 2p": 1, "Bi 6s": 1, "the rest": 6}, "states_at_the_fermi_level_per_eV_per_atom_of_its_element": {"Sc 3d": 0.95, "Bi 6s": 0.012, "Bi 6p": 0.12, "N 2p": 0.06}}, "ground_state": {"method": "r²SCAN", "program": "our DFT code", "energy_above_hull_meV_per_atom": 55, "magnetic_order": "ferromagnetic"}, "notes_on_the_results": {"notes": ["Within 1.5 eV of the Fermi level the density of states, per eV and atom and averaged over about 0.1 eV, is highest (1.25) at +1.15 eV. Within 1.5 eV of the Fermi level it is lowest (0.023) at −1.20 eV.", "The remaining notes are on the crystal's structure and ground state.", "DFT often gives a metal weak moments that the real one lacks, so this one's may not be real."]}, "run_times": {"this_property": ["Our DFT code, r²SCAN single point with density of states (7 atoms, 9×9×9 k-mesh, 16×16×16 k-mesh for the density of states, spin-polarised): 38 s on 16 vCPUs (Intel Xeon)."]}}